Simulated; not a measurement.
{"formula": "Sr3Sn4Sb", "space_group": "I4/mcm", "property": "relaxed structure and formation energy", "method": {"name": "r²SCAN", "program": "dft", "known_error": "On alloys and other crystals with few anions or none in our tests, it missed measured formation enthalpies by 0.05 eV per atom and volumes by 1.5% on average. Its competing phases and elements may have used any of our builds. Put on one zero, their energies agreed within 0.13 meV per atom in nine of ten, but about one magnetic run in fifty ended in another state."}, "notes": ["A learned potential took the relaxation's first steps, and DFT finished it. No distortion of lower symmetry was looked for, except any that an order of spins or orbitals brings, so the crystal may be unstable against one.", "The values with spin–orbit coupling rest on a further run, with no atom moved. All the others leave it out.", "The hull is built from a list of measured and predicted phases of these elements, in the same method. Most of those were relaxed by a learned potential and then loosely by DFT, which in a few left the potential's cell as it was.", "The states at the Fermi level are averaged over about 0.1 eV.", "A label such as Sr1 counts that element's sites, in the structure's order.", "The formation energy is relative to fcc Sr (ferromagnetic in r²SCAN, unlike the real metal; the moments lower that metal by about 8 meV per Sr atom), grey Sn and rhombohedral Sb.", "Our list of phases has no other structure of this formula, so none was compared.", "r²SCAN puts grey tin, the reference for Sn, about 0.1 eV per atom too far below white tin, the metal (against the real difference in Mehl et al., arXiv:2010.07168). So a metal's formation energy can be about 0.1 eV too high for each Sn atom, as our fit to measured intermetallics also finds, with a wide scatter. That changes its energy above the hull only where elemental Sn is a competing phase."], "structure": {"cell": {"a": 8.968, "c": 12.803}, "sites": [["Sr", "4a", 0, 0, 0.25], ["Sr", "8h", 0.1666, 0.6666, 0], ["Sn", "16l", 0.1435, 0.6435, 0.3072], ["Sb", "4c", 0, 0, 0]], "relaxed_in": "r²SCAN", "before_relaxation": {"source": "a calculated one, made by putting other elements into a structure from the Materials Project or the Crystallography Open Database and relaxing it with the learned potential PET-OMat", "space_group": "I4/mcm", "cell": {"a": 8.991, "c": 12.842}, "sites": [["Sr", "4a", 0, 0, 0.25], ["Sr", "8h", 0.1645, 0.6645, 0], ["Sn", "16l", 0.1422, 0.6422, 0.311], ["Sb", "4c", 0, 0, 0]]}}, "values": {"formation_energy_eV_per_atom": -0.736, "energy_above_hull_meV_per_atom": 14, "cohesive_energy_eV_per_atom": 3.36, "band_gap_eV": 0.0, "states_at_fermi_level_per_eV_per_atom": 0.54, "unenhanced_sommerfeld_coefficient_mJ_per_K2_per_mol_of_atoms": 1.28, "density_g_per_cm3": 5.54, "volume_Å3_per_atom": 32.18, "magnetic_order": "none", "formation_energy_with_spin_orbit_eV_per_atom": -0.741, "band_gap_with_spin_orbit_eV": 0.0, "states_at_fermi_level_with_spin_orbit_per_eV_per_atom": 0.52, "dimensions_of_bonding": 3, "is_polar": false, "nearest_neighbours_Å": {"Sn–Sn": 2.96, "Sr–Sb": 3.2}, "neighbours": {"Sr1": "2 Sb at 3.20 Å (180° apart) and 8 Sn at 3.52 Å", "Sr2": "2 Sb at 3.34 Å, 8 Sn (2 at 3.45, 4 at 3.72 and 2 at 3.94 Å) and 1 Sr at 4.23 Å", "Sn": "4 Sn (2 at 2.96, 1 at 3.07 and 1 at 3.64 Å) and 5 Sr (1 at 3.45, 2 at 3.52 and 2 at 3.72 Å) [1 more Sr at 3.94 Å]", "Sb": "6 Sr (2 at 3.20 and 4 at 3.34 Å) [octahedron]"}, "lowest_mixture_of_other_formulas": [{"formula": "SrSn2", "space_group": "P6_3mc", "share_of_atoms": 0.688, "formation_energy_eV_per_atom": -0.604, "structure_is_by_analogy": true}, {"formula": "Sr14Sn3Sb12", "space_group": "R3", "share_of_atoms": 0.302, "formation_energy_eV_per_atom": -1.11, "structure_is_by_analogy": true}, {"formula": "Sn", "share_of_atoms": 0.01}], "energy_above_that_mixture_meV_per_atom": 14}, "notes_on_the_results": {"notes": ["The relaxed crystal is itself among the listed phases, one built by analogy with a form of Sr₃Sn₄Bi.", "No lower state came from starting with parallel or opposed spins."]}, "run_times": {"relaxation_and_ground_state": ["The learned potential PET-MAD, first guess at the structure, which DFT may not use (16 atoms): 17 s on 4 vCPUs (AMD EPYC).", "r²SCAN single point, 5 runs (16 atoms): from 15 s (75 k-points, light settings) to 32 s (75 k-points, spin-polarised, light settings) on 4 vCPUs (AMD EPYC), summing to 2.0 min.", "r²SCAN single point, 5 runs: from 12 s (16 atoms, 75 k-points, spin-polarised, light settings) to 20 s (32 atoms, 32 k-points, spin-polarised, light settings) on 16 vCPUs (AMD EPYC), summing to 81 s.", "r²SCAN relaxation (16 atoms, 75 k-points, 5 steps): 13 s on 16 vCPUs (AMD EPYC).", "r²SCAN single point with band energies (16 atoms, 5×5×5 k-mesh, bands at 61 k-points): 20 s on 16 vCPUs (AMD EPYC).", "r²SCAN single point with density of states (16 atoms, 75 k-points, 600-point k-mesh for the density of states): 17 s on 16 vCPUs (AMD EPYC).", "r²SCAN+SOC single point with density of states (16 atoms, 75 k-points, 600-point k-mesh for the density of states): 59 s on 16 vCPUs (AMD EPYC).", "Together these used 60 vCPU-minutes."]}}